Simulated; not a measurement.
{"material": "amorphous Ta₆₆Ge₂₉Nb₅ oxide", "family": "optical oxide films and glasses", "design": {"base": "Ta", "second": "Nb", "second_percent": 5, "third": "Ge", "third_percent": 29, "fourth": null, "fourth_percent": 0}, "nominal_atomic_percent": {"Ge": 8.64, "Nb": 1.49, "O": 70.19, "Ta": 19.67}, "method": "One cell of this glass, which learned potentials quenched from the melt and DFT then relaxed. One cell's values scatter about the glass's. Springs kept the hot anions from pairing. So fast a quench leaves more disorder than a real glass has, and the composition may really crystallise or unmix. VASP then calculated the cells in r²SCAN+rVV10 at one k-point, without spin. A cell counts as relaxed if no force is over 0.15 eV/Å. A learned potential proposes how the ions follow a strain or a field, and directions in which it slides are pinned. That can leave one cell's modulus a fifth too high. The moduli are Voigt's averages, an upper bound. Neighbours are counted within 1.32 times the cation's usual distance to its three nearest anions, and their means are over the cations. The mean bond length averages each kind of bond's median. The formation energy is from the elements' crystals and molecules, whose runs had their own cutoff and k-meshes, with no correction. The electrons' responses are plain r²SCAN's. The spectrum is of independent electrons on a finer mesh, with the empty bands raised by HSE06's shift. Tauc's line is fitted where α is 30,000 to 200,000 per cm, and no gap is given where it ends well below the cells' lowest transitions. The index is at 633 nm, from ε∞ in a finite field, with that spectrum's dispersion.", "check_against_measurements": {"summary": "Against measurements on dense films and bulk glasses of oxides and oxynitrides, this method's mean error, and its root-mean-square error in a change, were: density 1% low and 5% (45 cases); Young's modulus 18% low and 21% (29 cases); index 1% high and 3% (34 cases); dielectric constant κ 3% low and 37% (76 cases); Tauc gap 13% low and 23% (31 cases, and 1 with no value). Over amorphous materials of all sorts, they were 1% high and 2% for 50 bond lengths, and 1% high and 13% for 53 coordination numbers. No formation energy or thermal conductivity was compared.", "properties": {"density": {"bar": "met", "least_change_taken_as_resolved": "12%"}, "Young's modulus": {"bar": "missed, with an error in a change of 21% (23% among films), against a bar of 11% and 64% for predicting no change", "least_change_taken_as_resolved": "26%"}, "refractive index": {"bar": "missed, with an error in a change of 4.1% among films, against a bar of 3.5% and 19% for predicting no change", "least_change_taken_as_resolved": "7%"}, "dielectric constant κ": {"bar": "missed, with an error in a change of 37% (45% among films), against a bar of 15% and 90% for predicting no change", "least_change_taken_as_resolved": "57%"}, "Tauc gap": {"bar": "missed, with an error in a change of 23%, against a bar of 9% and 39% for predicting no change", "least_change_taken_as_resolved": "26%"}, "mean bond length": {"bar": "missed, with an error in a change of 2.7% among films, against a bar of 2% and 22% for predicting no change", "least_change_taken_as_resolved": "4%"}, "mean coordination number": {"bar": "missed, with an error in a change of 13% (15% among films), against a bar of 10% and 69% for predicting no change", "least_change_taken_as_resolved": "17%"}}}, "atoms_in_the_cell": {"Ge": 9, "Nb": 1, "O": 68, "Ta": 19}, "density_g_per_cm3": 6.151, "youngs_modulus_gpa": 71.84, "mean_coordination": 5.103, "mean_bond_length_angstrom": 1.89, "formation_energy_ev_per_atom": -2.62, "bulk_modulus_gpa": 52.28, "shear_modulus_gpa": 28.262, "failures": [], "structure_from_the_learned_potential": {"cubic_cell_side_angstrom": 11.225, "positions_angstrom": {"Ge": [[2.261, 4.314, 2.41], [2.558, 10.694, 8.926], [7.273, 2.838, 0.91], [0.424, 3.457, 5.325], [2.762, 2.6, 9.228], [6.781, 6.785, 10.44], [11.107, 2.529, 8.249], [9.57, 0.134, 9.13], [5.47, 5.132, 1.547]], "Nb": [[9.797, 0.938, 5.123]], "O": [[8.326, 1.364, 8.719], [9.393, 10.828, 10.727], [7.931, 7.105, 5.459], [5.139, 3.124, 4.91], [1.495, 3.088, 8.074], [8.989, 0.343, 3.625], [0.896, 6.087, 9.828], [7.318, 5.669, 9.251], [6.965, 9.225, 3.702], [10.576, 2.554, 4.108], [3.244, 3.959, 10.208], [1.715, 5.193, 1.026], [6.363, 10.696, 9.228], [6.215, 5.283, 3.152], [2.322, 0.16, 1.171], [0.974, 4.454, 3.649], [10.599, 2.534, 6.531], [2.802, 8.014, 6.413], [7.535, 3.588, 7.248], [3.461, 8.911, 2.489], [7.54, 8.353, 10.708], [5.367, 7.742, 9.8], [8.331, 1.016, 6.119], [3.847, 9.538, 8.547], [11.004, 3.164, 1.572], [8.387, 3.782, 1.946], [6.421, 10.114, 1.093], [10.812, 10.719, 5.779], [1.825, 2.491, 5.384], [10.964, 0.413, 1.379], [2.008, 6.947, 3.87], [1.371, 2.183, 10.553], [6.84, 5.954, 0.727], [8.918, 10.191, 7.991], [1.827, 10.722, 7.34], [0.205, 5.138, 5.848], [10.081, 3.524, 9.201], [3.956, 2.899, 7.826], [8.957, 4.406, 4.643], [3.341, 4.73, 5.6], [4.277, 5.964, 0.507], [1.524, 9.948, 10.153], [5.646, 7.736, 7.012], [5.831, 1.023, 6.901], [2.374, 2.596, 2.173], [3.342, 0.928, 9.391], [8.961, 9.617, 2.016], [6.201, 0.535, 3.719], [3.71, 0.961, 5.348], [7.642, 3.227, 10.484], [7.552, 1.21, 1.447], [10.312, 5.974, 3.003], [3.849, 4.874, 2.852], [0.585, 8.445, 8.002], [6.184, 5.337, 6.006], [0.763, 9.182, 1.571], [1.904, 9.64, 4.705], [4.881, 7.195, 4.524], [4.625, 9.599, 5.063], [11.112, 7.913, 5.373], [4.169, 9.784, 11.124], [2.299, 7.78, 11.045], [3.337, 6.377, 8.846], [10.477, 8.383, 10.777], [11.101, 0.834, 8.712], [6.803, 9.98, 6.23], [5.644, 3.403, 1.183], [9.165, 5.433, 7.564]], "Ta": [[5.962, 9.495, 10.586], [3.589, 2.849, 6.027], [5.324, 0.126, 5.293], [4.027, 7.802, 7.872], [3.26, 8.38, 4.284], [8.102, 5.196, 6.089], [2.73, 5.71, 10.669], [0.894, 9.412, 6.313], [1.1, 1.708, 1.062], [4.999, 5.021, 4.606], [8.271, 4.054, 8.867], [6.486, 8.268, 5.252], [0.309, 6.395, 4.416], [0.743, 7.927, 9.817], [2.562, 9.551, 0.914], [7.435, 10.806, 2.516], [9.952, 4.053, 2.842], [10.348, 9.892, 0.877], [7.309, 0.079, 7.655]]}}, "structure_relaxed_by_dft": {"cubic_cell_side_angstrom": 11.249, "positions_angstrom": {"Ge": [[2.265, 4.304, 2.438], [2.549, 10.718, 8.948], [7.294, 2.848, 0.906], [0.413, 3.469, 5.328], [2.778, 2.609, 9.245], [6.781, 6.803, 10.441], [11.132, 2.534, 8.268], [9.586, 0.124, 9.128], [5.481, 5.151, 1.544]], "Nb": [[9.817, 0.942, 5.138]], "O": [[8.354, 1.384, 8.737], [9.409, 10.833, 10.728], [7.95, 7.138, 5.487], [5.145, 3.122, 4.908], [1.499, 3.1, 8.101], [9.013, 0.33, 3.637], [0.893, 6.09, 9.88], [7.329, 5.685, 9.251], [6.989, 9.263, 3.72], [10.575, 2.565, 4.114], [3.262, 3.978, 10.222], [1.726, 5.178, 1.041], [6.388, 10.739, 9.259], [6.219, 5.327, 3.153], [2.326, 0.143, 1.172], [0.964, 4.456, 3.671], [10.624, 2.534, 6.547], [2.842, 8.047, 6.437], [7.578, 3.598, 7.254], [3.445, 8.915, 2.515], [7.541, 8.371, 10.726], [5.374, 7.765, 9.786], [8.349, 1.019, 6.133], [3.847, 9.568, 8.569], [11.039, 3.159, 1.576], [8.407, 3.79, 1.953], [6.437, 10.15, 1.096], [10.834, 10.746, 5.809], [1.816, 2.493, 5.392], [10.983, 0.41, 1.359], [2.02, 6.943, 3.908], [1.392, 2.189, 10.576], [6.846, 5.961, 0.702], [8.92, 10.217, 7.981], [1.825, 10.757, 7.355], [0.222, 5.153, 5.876], [10.113, 3.533, 9.235], [3.963, 2.878, 7.836], [9.005, 4.465, 4.648], [3.35, 4.735, 5.606], [4.278, 5.989, 0.523], [1.524, 9.944, 10.175], [5.665, 7.763, 7.021], [5.842, 1.045, 6.905], [2.365, 2.58, 2.207], [3.339, 0.927, 9.427], [8.973, 9.631, 2.008], [6.232, 0.552, 3.72], [3.724, 0.96, 5.353], [7.658, 3.238, 10.5], [7.591, 1.215, 1.436], [10.366, 5.99, 2.979], [3.857, 4.864, 2.874], [0.604, 8.462, 8.019], [6.208, 5.329, 6.015], [0.755, 9.203, 1.568], [1.907, 9.657, 4.721], [4.898, 7.206, 4.55], [4.641, 9.623, 5.047], [11.147, 7.938, 5.387], [4.172, 9.766, 11.15], [2.292, 7.783, 11.092], [3.305, 6.419, 8.882], [10.49, 8.392, 10.79], [11.124, 0.834, 8.735], [6.793, 10.024, 6.254], [5.663, 3.412, 1.194], [9.202, 5.447, 7.586]], "Ta": [[5.975, 9.532, 10.614], [3.584, 2.846, 6.03], [5.35, 0.129, 5.294], [4.06, 7.823, 7.923], [3.267, 8.38, 4.327], [8.13, 5.232, 6.103], [2.721, 5.721, 10.707], [0.894, 9.437, 6.326], [1.107, 1.703, 1.06], [5.014, 5.018, 4.612], [8.304, 4.069, 8.881], [6.492, 8.299, 5.262], [0.303, 6.404, 4.432], [0.747, 7.942, 9.842], [2.567, 9.551, 0.934], [7.469, 10.842, 2.523], [9.985, 4.071, 2.838], [10.362, 9.906, 0.864], [7.314, 0.116, 7.677]]}}, "run_times": ["melt and quench on the learned potential PET-MAD-S 1.6 (with VASP's single points, to correct its pressure), 6 runs (97 to 101 atoms): 6,169 to 7,668 s each on 4 vCPUs (AMD EPYC).", "r²SCAN+rVV10 relaxation in VASP, 6 runs (97 to 101 atoms): 475 to 3,402 s each on 16 vCPUs (AMD EPYC).", "r²SCAN response to a field in VASP, 4 runs (97 to 101 atoms): 1,299 to 3,946 s each on 16 vCPUs (AMD EPYC, Intel Xeon).", "r²SCAN+rVV10 force constants in VASP, 4 runs (97 to 101 atoms): 930 to 1,409 s each on 16 vCPUs (AMD EPYC, Intel Xeon).", "r²SCAN+rVV10 elastic constants in VASP, 6 runs (97 to 101 atoms): 1,668 to 3,182 s each on 16 vCPUs (AMD EPYC, Intel Xeon).", "HSE06 levels in VASP, 4 runs (97 to 101 atoms): 315 to 397 s each on 16 vCPUs (AMD EPYC).", "r²SCAN optical spectrum in VASP, 4 runs (97 to 101 atoms): 677 to 929 s each on 16 vCPUs (AMD EPYC, Intel Xeon)."]}